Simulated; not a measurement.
{"formula": "Ta5Nb6Pt", "space_group": "Immm", "property": "Bader charges", "method": {"name": "r²SCAN, with Bader's analysis of the density", "program": "our DFT code", "known_error": "In our tests on over 100 crystals, our DFT code's and VASP's mean charges of an element differed by 0.01 e in the median, and by about 0.3 e at most, in perchlorates, where our DFT code's match a calculation with all the electrons."}, "notes": ["Sites are numbered by element in the order of the structure's list, and are given only where an element's atoms differ by 0.05 e or more.", "A Bader charge is not an oxidation state: in a salt it's usually smaller, and in an alloy it also counts how the atoms share the space.", "Our own script averages the atoms' charges, and gives any maximum of the density on a bond between two like atoms of a non-metal or metalloid to those atoms.", "Electrons between the atoms, as in an electride, count as an atom's unless the density has a maximum there.", "The values leave out spin–orbit coupling."], "structure": {"cell": {"a": 4.691, "b": 6.57, "c": 13.783}, "sites": [["Ta", "2a", 0, 0, 0], ["Ta", "4i", 0, 0, 0.3325], ["Ta", "4j", 0.5, 0, 0.1652], ["Nb", "4h", 0, 0.2504, 0.5], ["Nb", "8l", 0, 0.2491, 0.167], ["Pt", "2d", 0.5, 0, 0.5]], "relaxed_in": "r²SCAN", "starting_structure": "a calculated one from the Alexandria database"}, "values": {"mean_charges_e": {"Ta": -0.03, "Nb": 0.33, "Pt": -1.81}, "charges_of_unlike_sites_e": {"Ta1": -0.03, "Ta2": -0.07, "Ta3": 0.01, "Nb1": 0.39, "Nb2": 0.3}, "mean_basin_volumes_Å3": {"Ta": 18.2, "Nb": 16.4, "Pt": 23.1}}, "ground_state": {"method": "r²SCAN", "program": "our DFT code", "energy_above_hull_meV_per_atom": 33, "magnetic_order": "none"}, "run_times": {"this_property": ["Our DFT code, r²SCAN single point with Bader charges (12 atoms, 432 k-points): 25 s on 16 vCPUs (AMD EPYC)."]}}